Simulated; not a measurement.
{"material": "Im-3m Cr(110) on P2₁/c As₂S₃(010)", "family": "metals on semiconductors and insulators", "design": {"substrate": "As2S3", "film": "Cr", "fit": 1}, "method": "One abrupt interface between two stoichiometric slabs in vacuum, at 0 K, with the film strained to the substrate. Indices are on the axes of each space group's standard setting. Each crystal was relaxed beforehand in r²SCAN+rVV10 in VASP. The learned potential PET-MAD ranked its faces and endings, and with D3 chose the arrangement, and but for magnetic metals and some other magnets set the film's thinning and inner displacements and each slab's far face, which DFT holds as they are. r²SCAN+rVV10 in our DFT code (PAW, 480 eV, dipole correction) relaxed up to 6 Å on each side of the interface, and the same atoms of each slab alone, for up to three pairs of endings. The values are those of the pair with the highest work of separation less the cost of its two cuts, which is the potential's less what the bare slabs gain in DFT. Band edges are those of the unstrained bulk crystals in HSE06, plus any spin–orbit shift from r²SCAN in VASP, lined up by the atoms' potentials in each slab's middle, and followed to the interface along any field there.", "check_against_measurements": {"summary": "The barriers were compared with published measurements on 249 pairs, whatever face was measured and with a pair's two barriers related by its measured gap, and were 0.45 eV off for electrons and 0.53 for holes (root mean square), with the largest misses on wide gaps. Their differences between two substrates under one metal beat predicting none, though for electrons only narrowly without the gaps of over 5 eV, but those between two metals on one substrate didn't: they were 0.44 eV off against 0.38, though 70% of those measured at 0.2 eV or more had the right sign. The works were compared with those of 62 pairs, mostly from liquid drops on ceramics or glass and then raised by 28% (the median by which the solid metals' calculated surface energies exceed their liquids' measured surface tensions), and were 0.76 J/m² too high on average, most of all on nitrides, SiC and diamond, and their differences were worse than predicting none (1.04 against 0.54 J/m²). The dipole is unchecked. Where two metals' barriers were calculated to differ by 0.65 eV or more, the measured difference was typically a third of that, so a ranking of metals is the calculation's, and may not hold in real contacts. The 25 electron barriers that were calculated at 0.6 eV or less, with 1.5 eV or more for holes, were 0.5 eV too low on average. About a fifth of the library was added after this comparison: most of its magnets, ordered alloys and semimetals, every crystal of over 24 atoms, and those with Pr, Nd or a noble gas. Eleven electron barriers with those metals, seven of them Cr's, were then 0.77 eV off, or 0.43 without Cr on BN, which was 2.2 eV too low. Three more were stopped unfinished.", "properties": {"electron barrier": {"bar": "missed, with an error in a change of substrate of 0.63 eV, against a bar of 0.40 and 1.31 for predicting no change", "least_change_taken_as_resolved": "0.65 eV"}, "hole barrier": {"bar": "missed, with an error in a change of substrate of 0.80 eV, against a bar of 0.40 and 1.71 for predicting no change", "least_change_taken_as_resolved": "0.8 eV"}}, "failed": {"a barrier's change between two metals on one substrate": "an error of 0.44 eV, against a bar of 0.40 and 0.38 for predicting no change", "work of separation": "an error in a change of 1.04 J/m², against a bar of 0.45 and 0.54 for predicting no change"}}, "known_limit": "Against measurements of liquid metals on crystals with a gap, this method's works of separation did worse than predicting no change. They are those of ideal, clean faces, and can be many times the measured ones, above all on diamond, SiC and nitrides.", "warnings": ["r²SCAN makes chromium's moments several times too large, and its real order is a spin-density wave, so these values needn't be real chromium's.", "Chromium's calculated lattice constant is 2.3% over the measured one, so the strains aren't real chromium's.", "Nothing tests how far the two crystals would react in time, or whether this interface could be grown. Other faces, endings or oxygen contents can give very different values."], "caution": "Some of these results are doubtful; see the notes after them.", "substrate": {"formula": "As2S3", "space_group": "P2_1/c", "lattice_lengths_A": [4.258, 9.609, 12.206], "face": "(010)", "cells_in_the_ending": 1, "outer_planes_before_relaxing": "S₂, As₂S at 0.9 Å, As₂S at 2.0 Å, S₂ at 2.7 Å", "on_the_relaxed_bare_face": "each element's outermost atom lies at a depth of 0.0 Å for S and 0.7 Å for As", "hse06_gap_eV": 2.7, "r2scan_rvv10_gap_without_spin_orbit_coupling_eV": 2.06, "spin_orbit_coupling_included": true, "bare_ionisation_energy_eV": 6.29, "bare_electron_affinity_eV": 3.59}, "film": {"formula": "Cr", "space_group": "Im-3m", "lattice_lengths_A": [2.951, 2.951, 2.951], "face": "(110)", "cells_in_the_ending": 1, "outer_planes_before_relaxing": "Cr₂, Cr₂ at 2.1 Å", "space_group_note": "The group is that without the spins. The cell was relaxed in a magnetic order of lower symmetry.", "note": "The lattice lengths are the unstrained crystal's, and the bare levels the strained film's.", "bare_work_function_eV": 4.76}, "fit": "4 cells of Cr(110) on 1 of As₂S₃(010), with [1-10] along [100], in 48.8 Å² and 88 atoms; the film is strained by +2.1% and −2.8% in the plane and +0.4% along its normal", "values": {"electron_barrier_eV": 2.36, "hole_barrier_eV": 0.34, "work_of_separation_J_per_m2": 2.46, "shortest_distance_across_A": 2.24, "interface_dipole_eV": -1.19}, "standard_errors": {"electron_barrier_eV": 0.2, "hole_barrier_eV": 0.2, "interface_dipole_eV": 0.2}, "definitions": {"electron_barrier_eV": "The substrate's conduction edge less the Fermi level.", "hole_barrier_eV": "The Fermi level less the substrate's valence edge.", "work_of_separation_J_per_m2": "The energy to part the interface into two relaxed slabs, with the film still strained.", "shortest_distance_across_A": "The shortest distance between an atom of the substrate and one of the film.", "interface_dipole_eV": "How far joining raises the film's levels against the substrate's, from where a common vacuum level puts them.", "standard_errors": "Rough allowances for tied endings, a field in a slab, charge in r²SCAN's bands or a semimetal's gap on the k-mesh. They aren't statistical, and leave out the method's own error."}, "search": ["the learned potential PET-MAD, with D3's dispersion, relaxed 32 placings, and has a work of separation of 3.50 J/m² for this one", "As₂S₃ ends, before relaxing and in one cell of its face, in S₂, As₂S at 0.9 Å, As₂S at 2.0 Å, S₂ at 2.7 Å", "Cr ends, before relaxing and in one cell of its face, in Cr₂, Cr₂ at 2.1 Å", "the potential has no spin, and was given V in place of Cr", "in the search, magnetic Cr kept its bulk's structure throughout"], "other_endings": [], "bonding": "shortest distance across 2.24 Å (Cr–S, the film's atom first); contacts within 1.17 times their covalent radii and 0.7 Å of both atoms' shortest: Cr–S 18.4 per nm² at 2.24–2.33 Å, Cr–As 8.2 per nm² at 2.60–2.76 Å", "magnetism": ["bulk Cr is antiferromagnetic, with 2.7 µB on Cr, which came lowest from 3 collinear starts in VASP's r²SCAN before it was relaxed, by 293 meV for each magnetic atom; longer and non-collinear orders weren't tried, and the real crystal's may differ", "in our DFT code's spheres, which differ from VASP's, its magnetic atoms nearest the interface have 2.1 to 2.6 µB on Cr, against 3.0 µB on Cr at the bare face; inside the slab they have 2.4 to 2.5 µB on Cr", "Cr's cells are counted as magnetic ones, and its slab's moments needn't cancel", "with spins started as in the bulk, the joined cell has 1.2 µB, and its parts 0.0"], "moments_of_the_structures_atoms_bohr_magnetons": [0.0, 0.0, 0.0, 0.0, 0.0, 0.0, 0.0, 0.0, 0.0, -0.0, 0.0, 0.0, 0.0, 0.0, 0.0, 0.0, 0.0, -0.0, 0.0, 0.0, 0.0, 0.0, 0.0, -0.0, 0.0, 0.0, 0.0, 0.0, 0.0, 0.01, 0.03, -0.01, 0.01, 0.02, 0.04, 0.06, 0.0, -0.0, 0.05, 0.05, 3.02, -3.02, 2.52, -2.52, 2.45, -2.45, 2.43, -2.4, 2.38, -2.32, 2.51, -2.08, 3.02, -3.02, 2.52, -2.52, 2.45, -2.45, 2.43, -2.39, 2.42, -2.3, 2.36, -2.3, 3.02, -3.02, 2.52, -2.52, 2.46, -2.46, 2.43, -2.43, 2.39, -2.42, 2.6, -2.3, 3.02, -3.02, 2.52, -2.52, 2.46, -2.46, 2.44, -2.43, 2.39, -2.44, 2.43, -2.41], "structure": {"cell_A": [[4.258, 0.0, 0.0], [-0.088, 11.472, 0.0], [0.0, 0.0, 44.8]], "symbols": "S S As As S S As As S S S S As As S S As As S S S S As As S S As As S S S S As As S S As As S S Cr Cr Cr Cr Cr Cr Cr Cr Cr Cr Cr Cr Cr Cr Cr Cr Cr Cr Cr Cr Cr Cr Cr Cr Cr Cr Cr Cr Cr Cr Cr Cr Cr Cr Cr Cr Cr Cr Cr Cr Cr Cr Cr Cr Cr Cr Cr Cr", "substrate_atoms": 40, "positions_from_the_learned_potential_A": [[0.11, 9.72, 7.12], [0.16, 4.65, 7.21], [1.6, 11.31, 7.79], [1.66, 3.08, 7.89], [2.47, 7.18, 8.12], [0.38, 1.44, 8.84], [3.75, 8.82, 9.09], [3.77, 5.61, 9.15], [2.23, 10.38, 9.74], [2.28, 4.01, 9.87], [2.02, 7.48, 11.92], [2.08, 1.14, 12.1], [0.55, 5.89, 12.65], [0.57, 2.69, 12.78], [3.93, 10.07, 12.92], [1.84, 4.33, 13.76], [2.65, 8.43, 13.9], [2.72, 0.15, 14.02], [4.16, 6.88, 14.57], [4.2, 1.75, 14.75], [-0.03, 9.72, 16.73], [0.0, 4.6, 16.91], [1.45, 11.32, 17.46], [1.51, 3.04, 17.58], [2.33, 7.14, 17.73], [0.24, 1.4, 18.56], [3.6, 8.78, 18.7], [3.62, 5.58, 18.83], [2.09, 10.33, 19.38], [2.14, 3.99, 19.56], [2.23, 7.17, 21.35], [0.04, 4.31, 22.03], [1.24, 6.25, 22.93], [2.64, 4.13, 23.45], [3.33, 10.38, 23.6], [3.87, 4.66, 25.52], [0.51, 9.31, 24.96], [1.86, 11.45, 24.96], [2.87, 7.46, 25.51], [3.81, 1.75, 25.51], [3.42, 4.63, 37.68], [1.28, 6.06, 37.68], [1.29, 4.63, 35.59], [3.41, 6.06, 35.59], [3.42, 4.63, 33.49], [1.28, 6.06, 33.49], [1.29, 4.63, 31.4], [3.41, 6.06, 31.4], [3.42, 4.63, 29.3], [1.28, 6.06, 29.3], [1.29, 4.63, 27.21], [3.41, 6.06, 27.21], [3.4, 7.49, 37.68], [1.26, 8.93, 37.68], [1.27, 7.49, 35.59], [3.38, 8.93, 35.59], [3.4, 7.49, 33.49], [1.26, 8.93, 33.49], [1.27, 7.49, 31.4], [3.38, 8.93, 31.4], [3.4, 7.49, 29.3], [1.26, 8.93, 29.3], [1.27, 7.49, 27.21], [3.38, 8.93, 27.21], [3.37, 10.36, 37.68], [1.32, 0.32, 37.68], [1.24, 10.36, 35.59], [3.45, 0.32, 35.59], [3.37, 10.36, 33.49], [1.32, 0.32, 33.49], [1.24, 10.36, 31.4], [3.45, 0.32, 31.4], [3.37, 10.36, 29.3], [1.32, 0.32, 29.3], [1.24, 10.36, 27.21], [3.45, 0.32, 27.21], [3.44, 1.76, 37.68], [1.3, 3.19, 37.68], [1.31, 1.76, 35.59], [3.43, 3.19, 35.59], [3.44, 1.76, 33.49], [1.3, 3.19, 33.49], [1.31, 1.76, 31.4], [3.43, 3.19, 31.4], [3.44, 1.76, 29.3], [1.3, 3.19, 29.3], [1.31, 1.76, 27.21], [3.43, 3.19, 27.21]], "relaxed_positions_A": [[0.11, 9.72, 7.12], [0.16, 4.65, 7.21], [1.6, 11.31, 7.79], [1.66, 3.08, 7.89], [2.47, 7.18, 8.12], [0.38, 1.44, 8.84], [3.75, 8.82, 9.09], [3.77, 5.61, 9.15], [2.23, 10.38, 9.74], [2.28, 4.01, 9.87], [2.02, 7.48, 11.92], [2.08, 1.14, 12.1], [0.55, 5.89, 12.65], [0.57, 2.69, 12.78], [3.93, 10.07, 12.92], [1.84, 4.33, 13.76], [2.65, 8.43, 13.9], [2.72, 0.15, 14.02], [4.16, 6.88, 14.57], [4.2, 1.75, 14.75], [-0.03, 9.72, 16.73], [0.0, 4.6, 16.91], [1.45, 11.32, 17.46], [1.51, 3.04, 17.58], [2.33, 7.14, 17.73], [0.24, 1.4, 18.56], [3.6, 8.78, 18.7], [3.62, 5.58, 18.83], [2.09, 10.33, 19.38], [2.14, 3.99, 19.56], [2.28, 7.21, 21.42], [0.03, 4.3, 22.06], [1.18, 6.28, 22.91], [2.63, 4.11, 23.47], [3.33, 10.36, 23.52], [4.03, 4.74, 25.55], [0.48, 9.26, 24.91], [1.87, 11.36, 24.9], [2.57, 7.46, 25.58], [3.99, 1.72, 25.56], [3.42, 4.63, 37.65], [1.28, 6.06, 37.65], [1.29, 4.63, 35.56], [3.41, 6.06, 35.56], [3.42, 4.63, 33.46], [1.28, 6.06, 33.46], [1.3, 4.63, 31.39], [3.41, 6.06, 31.39], [3.43, 4.64, 29.32], [1.28, 6.06, 29.31], [1.36, 4.64, 27.25], [3.39, 6.09, 27.22], [3.4, 7.49, 37.65], [1.26, 8.93, 37.65], [1.27, 7.49, 35.56], [3.39, 8.93, 35.56], [3.4, 7.49, 33.46], [1.26, 8.93, 33.46], [1.26, 7.5, 31.39], [3.38, 8.93, 31.39], [3.38, 7.51, 29.33], [1.25, 8.94, 29.3], [1.16, 7.49, 27.33], [3.4, 8.91, 27.17], [3.38, 10.36, 37.65], [1.33, 0.32, 37.65], [1.25, 10.36, 35.56], [3.46, 0.32, 35.56], [3.38, 10.36, 33.46], [1.33, 0.32, 33.46], [1.24, 10.36, 31.38], [3.45, 0.32, 31.37], [3.37, 10.35, 29.29], [1.32, 0.32, 29.28], [1.22, 10.36, 27.21], [3.4, 0.3, 27.22], [3.45, 1.76, 37.65], [1.31, 3.19, 37.65], [1.32, 1.76, 35.56], [3.43, 3.19, 35.56], [3.45, 1.76, 33.46], [1.31, 3.19, 33.46], [1.32, 1.76, 31.37], [3.44, 3.19, 31.38], [3.46, 1.75, 29.29], [1.32, 3.19, 29.28], [1.36, 1.78, 27.2], [3.43, 3.23, 27.22]], "largest_force_eV_per_A": 0.064}, "notes_on_the_results": {"warnings": ["The Fermi level has reached r²SCAN's own valence band, whose carriers hold it back, so the barriers are less sure. The edges are read just behind the relaxed atoms.", "The joined cell has rearranged, moving an atom of S in As₂S₃ by 4.0 Å, and another search could end elsewhere.", "The crystals have begun to react or mix, and the values include that. These atoms have lost at least half of their shortest bonds to their own crystal, and are bonded to the other: 1 S of As₂S₃ (from As to Cr)."]}, "run_times": ["structure search with the learned potential PET-MAD and D3 (88 atoms): 158 s on 16 vCPUs (Intel Xeon).", "r²SCAN+rVV10 potentials and edges of a bulk crystal in our DFT code (20 atoms): 8 s on 16 vCPUs (AMD EPYC).", "HSE06 band edges of a bulk crystal in our DFT code (20 atoms): 20 s on 16 vCPUs (AMD EPYC).", "r²SCAN+rVV10 relaxation of a slab in our DFT code, 3 runs (40 to 88 atoms): 42 to 637 s each on 16 vCPUs (AMD EPYC, Intel Xeon).", "r²SCAN+rVV10 single point of a slab in our DFT code (88 atoms): 246 s on 60 vCPUs (Intel Xeon).", "r²SCAN+rVV10 single point of a slab in our DFT code, 2 runs (40 to 48 atoms): 48 to 237 s each on 16 vCPUs (AMD EPYC, Intel Xeon)."]}